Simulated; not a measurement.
{"formula": "LiAsSe2", "space_group": "Cc", "property": "spin–orbit splittings at the band edges", "method": {"name": "r²SCAN with spin–orbit coupling", "program": "dft", "known_error": "In our tests on 11 semiconductors with no atom heavier than tellurium, r²SCAN's split-off energies were typically 5% under the measured ones (in Carrier and Wei, arXiv:cond-mat/0403409), while its gaps are usually too narrow, and its spin splittings have had only one test against measurement (Sakano et al., arXiv:1205.3005)."}, "notes": ["The bands, and so the gap, were made self-consistent with spin–orbit coupling, with no atom moved.", "Coordinates of k are in the reciprocal axes of the conventional cell."], "caution": "The crystal's structure or ground state is in some doubt; see the notes after the results.", "values": {"r²SCAN_gap_without_the_coupling_eV": 0.92, "r²SCAN_gap_with_the_coupling_eV": 0.88, "valence_top_at": "near k = (0.42, 0.54, −0.38)", "conduction_bottom_at": "near k = (0, 0.53, 0)", "valence_spin_splitting_meV": 25, "conduction_spin_splitting_meV": 20}, "measured": ["Measured: band gap 1.11 eV (powder).", "Measured: optical gap 1.06 eV (at an unstated temperature)."], "structure": {"cell": {"a": 12.48, "b": 5.612, "c": 5.637, "beta": 112.72}, "sites": [["Li", "4a", 0, 0.2323, 0], ["As", "4a", 0.2155, 0.283, 0.6711], ["Se", "4a", 0.0136, 0.2634, 0.5193], ["Se", "4a", 0.2574, 0.2869, 0.2768]], "relaxed_in": "r²SCAN", "starting_structure": "a measured one from the Crystallography Open Database"}, "ground_state": {"method": "r²SCAN", "program": "dft", "energy_above_hull_meV_per_atom": 0, "magnetic_order": "none"}, "notes_on_the_results": {"notes": ["Without the coupling, neither edge is a threefold level that lies clear of the other bands, so no split-off energy is given.", "Spins at the valence edge: the band's two branches lie 25 meV apart. The edge lies 0.148 Å⁻¹ from the zone-boundary point k = (0.5, 0.5, −0.5), where time reversal makes them meet, and 49 meV higher than the band there. That is more than the splitting, so the edge has been moved by something else, and no linear coefficient describes it. Close to that point the band's branches part by 2αk, with α of 0.25 eV Å roughly along [2 −2 3], 0.06 roughly along [0 3 2], and next to nothing at right angles to both, which doesn't count as the edge's.", "Spins at the conduction edge: the band's two branches lie 20 meV apart, with their spins roughly along [0 0 1]. The edge is a valley away from the k-points at which time reversal makes them meet, so it has no linear coefficient. Of such points the band comes nearest to the edge at the zone-boundary point k = (0.5, 0.5, 0), 67 meV higher, near which its branches part by 2αk, with α of 0.12 eV Å roughly along [0 1 0], 0.06 roughly along [1 0 −2], and next to nothing at right angles to both.", "The remaining notes are on the crystal's structure and ground state.", "Learned potentials relaxed some other structures of this formula and put them higher, and DFT didn't calculate them, so one may still be lower.", "At its size, the gap in r²SCAN is typically 20 to 40% too narrow, by our tests, and can be under half the real one."]}, "run_times": {"this_property": ["r²SCAN+SOC single point with band energies (8 atoms, 48 k-points, with a search for the band edges over many further k-points): 26 s on 16 vCPUs (AMD EPYC)."]}}